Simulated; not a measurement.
{"formula": "Y2SiO4Se", "space_group": "Pbcm", "property": "dielectric response", "method": {"name": "r²SCAN perturbation theory, at 0 K", "program": "dft", "known_error": "In our tests against measurements, in r²SCAN, electronic permittivities of main-group and closed-shell compounds were typically 4% too high (65 crystals), and static ones under 20 were 4% off (85, mostly measured at room temperature)."}, "notes": ["The indices and the reflectance, at normal incidence, hold well below the gap and above the vibrations, and the polarisability is by Clausius and Mossotti's relation. A single permittivity is a mean over directions, and the single index and the reflectance follow from the mean electronic permittivity. The principal indices are listed lowest first, and the birefringence is their spread.", "Tensors have x along a and y in the plane of a and b, and a Born tensor is that of the atom at its site's listed position, with a row for each direction of the field. An element's sites are numbered in the structure's order.", "The listed frequencies are harmonic, at Γ and transverse, with each degenerate set given once. Stability away from Γ wasn't calculated.", "The remaining notes are on the crystal's structure and ground state.", "The gap in r²SCAN is typically 20 to 30% too narrow, by our tests."], "caution": "Some of these results are doubtful; see the notes after them.", "values": {"static_permittivity": 19.0, "electronic_permittivity": 4.77, "ionic_permittivity": 14.2, "refractive_index": 2.18, "principal_refractive_indices": [2.174, 2.179, 2.199], "birefringence": 0.025, "reflectance_below_the_gap": 0.138, "electronic_polarisability_Å3_per_formula_unit": 15.0, "static_permittivity_tensor": [[15.2, 0, 0], [0, 16.6, 0], [0, 0, 25.3]], "electronic_permittivity_tensor": [[4.75, 0, 0], [0, 4.84, 0], [0, 0, 4.73]], "born_charges_e": [{"site": "Y1", "mean": 4.02, "tensor": [[3.77, 0, 0], [0, 4.07, -0.02], [0, 0.21, 4.22]]}, {"site": "Y2", "mean": 3.94, "tensor": [[4.21, -0.23, 0], [-0.11, 4.06, 0], [0, 0, 3.57]]}, {"site": "Si", "mean": 3.37, "tensor": [[3.75, 0, 0], [0, 2.75, -0.05], [0, -0.21, 3.62]]}, {"site": "O1", "mean": -2.3, "tensor": [[-2.11, -0.25, -0.05], [-0.33, -2.51, 0.21], [-0.07, 0.16, -2.27]]}, {"site": "O2", "mean": -2.3, "tensor": [[-2.63, -0.34, 0.06], [-0.21, -1.89, 0.12], [0.01, 0.06, -2.39]]}, {"site": "Se", "mean": -2.14, "tensor": [[-2.24, 0.36, 0], [0.43, -2.07, 0], [0, 0, -2.1]]}], "infrared_active_frequencies_cm-1": [60, 74, 118, 118, 135, 137, 150, 150, 162, 167, 181, 225, 226, 243, 254, 259, 281, 295, 306, 320, 368, 375, 396, 419, 443, 527, 531, 537, 551, 836, 850, 865, 927, 944, 976], "permittivity_that_each_adds": [2.71, 1.6, 0.0, 1.18, 0.01, 2.62, 0.04, 0.02, 0.12, 0.29, 0.64, 0.03, 0.19, 1.38, 0.26, 0.78, 0.09, 0.02, 1.03, 0.05, 0.03, 0.0, 0.0, 0.16, 0.18, 0.12, 0.0, 0.15, 0.03, 0.09, 0.01, 0.14, 0.08, 0.16, 0.02], "other_optical_frequencies_cm-1": [69, 73, 87, 98, 106, 119, 119, 137, 138, 139, 140, 142, 160, 163, 166, 169, 173, 185, 195, 210, 222, 232, 237, 244, 257, 260, 274, 277, 282, 294, 299, 321, 321, 329, 349, 359, 361, 383, 446, 454, 465, 466, 507, 523, 566, 567, 570, 589, 836, 844, 851, 851, 879, 929, 934, 938, 940, 942], "highest_polar_longitudinal_frequency_cm-1": 999}, "structure": {"cell": {"a": 6.01, "b": 6.942, "c": 10.796}, "sites": [["Y", "4c", 0.1082, 0.25, 0], ["Y", "4d", 0.3688, 0.5292, 0.25], ["Si", "4c", 0.6128, 0.25, 0], ["O", "8e", 0.2244, 0.5693, 0.0315], ["O", "8e", 0.4467, 0.2396, 0.6201], ["Se", "4d", 0.0751, 0.8738, 0.25]], "relaxed_in": "r²SCAN", "starting_structure": "a calculated one from the Open Quantum Materials Database"}, "ground_state": {"method": "r²SCAN", "program": "dft", "energy_above_hull_meV_per_atom": 0, "magnetic_order": "none"}, "notes_on_the_results": {"notes": ["The k-mesh may be coarse for the vibrations. It wasn't refined further, since a small error in their forces would change the static permittivity by under 4%.", "Of the 14.2 that the ions add to the mean permittivity, 2.71 comes from the vibration at 60 cm⁻¹ (kinetic energy 77% Y and 11% O), 2.62 from that at 137 cm⁻¹ (55% Se and 35% Y) and 1.60 from that at 74 cm⁻¹ (63% Se and 34% Y). The polar vibrations' mean frequency, weighted by what each adds and taken over inverse squares, is 102 cm⁻¹.", "The lowest optical vibration's kinetic energy is 77% Y and 11% O, and the highest one's 55% O and 45% Si.", "The structure's symmetry forbids piezoelectricity."]}, "run_times": {"this_property": ["r²SCAN DFPT Γ-point phonons, permittivity and Born charges with their ground state (32 atoms, 24 k-points, further k-points of its own for the field's response): 3.0 min on 16 vCPUs (Intel Xeon)."]}}